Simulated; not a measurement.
{"formula": "BaY4Te6", "space_group": "Cmcm", "property": "band gap", "method": {"name": "HSE06, without phonons or spin–orbit coupling, but for the values that name the coupling", "program": "dft", "known_error": "In our tests HSE06 closed several narrow gaps, of up to 0.3 eV, and an optical one of 0.75 eV. A zero can also be false where the real crystal has a lower symmetry."}, "notes": ["The calculation keeps the crystal's symmetry, so it could miss a gap that needs orbitals or charges to order, or atoms to pair."], "values": {"band_gap_eV": 0.0, "band_gap_with_spin_orbit_eV": 0.0}, "structure": {"cell": {"a": 4.422, "b": 14.361, "c": 22.63}, "sites": [["Ba", "4c", 0, 0.1605, 0.25], ["Y", "8f", 0, 0.0923, 0.6251], ["Y", "8f", 0, 0.3592, 0.537], ["Te", "4a", 0, 0, 0], ["Te", "4c", 0, 0.8404, 0.25], ["Te", "8f", 0, 0.2675, 0.0883], ["Te", "8f", 0, 0.4553, 0.6571]], "relaxed_in": "r²SCAN+rVV10", "starting_structure": "a calculated one from the Alexandria database"}, "ground_state": {"method": "r²SCAN+rVV10", "program": "dft", "energy_above_hull_meV_per_atom": 27, "band_gap_eV": 0.0, "band_gap_with_spin_orbit_eV": 0.0, "magnetic_order": "none"}, "notes_on_the_results": {"notes": ["When HSE06 is made self-consistent with spin–orbit coupling, there is still no gap."]}, "run_times": {"this_property": ["HSE06 single point with band energies (22 atoms, 20 k-points, bands at 8 k-points): 91 s on 32 vCPUs (Intel Xeon).", "r²SCAN+SOC single point with band energies (22 atoms, 48 k-points, with a search for the band edges over many further k-points): 2.2 min on 16 vCPUs (Intel Xeon).", "HSE06+SOC single point with band energies (22 atoms, 20 k-points, bands at 3 k-points): 8.2 min on 16 vCPUs (AMD EPYC).", "r²SCAN single point (22 atoms, 15 k-points): 23 s on 4 vCPUs (Intel Xeon).", "r²SCAN single point (22 atoms, 160 k-points): 15 s on 16 vCPUs (AMD EPYC).", "r²SCAN single point with band energies (22 atoms, 96 k-points, bands at 86 k-points): 25 s on 16 vCPUs (AMD EPYC).", "Together these used 3.8 vCPU-hours."]}}